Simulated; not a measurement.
{"formula": "Ca2MnIr3", "space_group": "R-3m", "property": "plasma frequency and Fermi velocity", "method": {"name": "r²SCAN", "program": "The DFT code and BoltzTraP2 26.3.1", "known_error": "In our tests on 28 metals, its plasma frequencies missed the measured ones by 13% in the median and were mostly too high, most of all in the magnets Fe and FeSn, at 1.7 and 2.6 times the measured."}, "notes": ["BoltzTraP2 interpolated the bands from 5412 irreducible k-points. The sums over the Fermi surface are at 300 K, without spin–orbit coupling, averaged over magnetic domains. The plasma frequency is Drude's, unscreened. All electrons are taken to have one mean free path λ, which isn't calculated. Correlations that make electrons heavier are left out.", "These are the figures of the magnetic order that is given, and can change much with that order.", "The remaining notes are on the crystal's structure and ground state.", "r²SCAN can give a metal moments that are too large, or that the real one lacks, and can choose the wrong order."], "caution": "The crystal's structure or ground state is in some doubt; see the notes after the results.", "values": {"plasma_frequency_eV": 2.62, "rms_fermi_velocity_1e5_m_per_s": 2.51, "resistivity_times_mean_free_path_1e-16_ohm_m2": 20.1, "lowest_plasma_frequency_eV": 2.3, "highest_plasma_frequency_eV": 2.77, "resistivity_times_mean_free_path_along_best_axis_1e-16_ohm_m2": 18.9, "resistivity_times_mean_free_path_along_worst_axis_1e-16_ohm_m2": 22.8}, "structure": {"cell": {"a": 5.446, "c": 12.493}, "sites": [["Ca", "6c", 0, 0, 0.3769], ["Mn", "3a", 0, 0, 0], ["Ir", "9d", 0.5, 0, 0.5]], "relaxed_in": "r²SCAN", "starting_structure": "a calculated one from the Alexandria database"}, "ground_state": {"method": "r²SCAN", "program": "dft", "energy_above_hull_meV_per_atom": 0, "magnetic_order": "antiferromagnetic"}, "notes_on_the_results": {"notes": ["The plasma frequency is 2.77 eV in the ab plane and 2.30 along c, with a root mean square of 2.62. On their own k-mesh, these sums have 0.75 states per eV and atom at the Fermi level.", "The resistivity times λ is 18.9 × 10⁻¹⁶ Ω m² in the ab plane and 22.8 along c, with a harmonic mean of 20.1.", "The remaining notes are on the crystal's structure and ground state.", "In its magnetic order, a distortion strains the crystal by up to 0.3%, which is averaged out in the structure that is given."]}, "run_times": {"this_property": ["r²SCAN single point with band energies, 23 runs (12 atoms, 512 k-points, spin-polarised): from 50 s (bands at 354 k-points) to 2.4 min (bands at 273 k-points) on 16 vCPUs, summing to 26 min.", "BoltzTraP2, band interpolation and Boltzmann transport, 4 runs (12 atoms, 24 bands): from 6 s (104 irreducible k-points) to 22 s (1,998 irreducible k-points) on 4 vCPUs (AMD EPYC), summing to 43 s.", "BoltzTraP2, band interpolation and Boltzmann transport (12 atoms, 24 bands, 5,412 irreducible k-points): 82 s on 32 vCPUs (AMD EPYC).", "Together these used 7.8 vCPU-hours."]}}